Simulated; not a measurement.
{"formula": "Ba2LaTaO6", "space_group": "C2/m", "property": "lattice thermal conductivity", "of": {"temperature_K": 300}, "method": {"name": "the phonons' Boltzmann equation by relaxation times, with three-phonon and isotope scattering, and wave-like tunnelling between branches, on forces from r²SCAN", "program": "The DFT code and phono3py 4.13, with our own scripts for the force constants", "known_error": "In our tests near 300 K, some in PBEsol, crystals that were too anharmonic for this method or had imaginary modes came out at 0.3 to 4 times the measured value."}, "notes": ["The crystal is taken as perfectly ordered, and any mixing of its elements on one kind of site, as in a solid solution, would usually lower the conductivity, and greatly if their masses differ widely.", "An element's sites are numbered in the order in which the structure lists them.", "Wavevectors q are in the reciprocal axes of the conventional cell.", "The values leave out spin–orbit coupling.", "The remaining notes are on the crystal's structure and ground state.", "In a wide-gap oxide of Ti, V, Nb, Ta, Mo or W, the gap in r²SCAN is typically 0 to 15% below the measured edge of absorption, by our tests."], "caution": "Some of these results are doubtful; see the notes after them.", "values": {"conductivity_W_per_m_K": null}, "structure": {"cell": {"a": 10.533, "b": 6.094, "c": 6.169, "beta": 125.14}, "sites": [["Ba", "4i", 0.2479, 0, 0.7412], ["La", "2a", 0, 0, 0], ["Ta", "2d", 0, 0.5, 0.5], ["O", "4i", 0.2738, 0, 0.2023], ["O", "8j", 0.0394, 0.269, 0.3145]], "relaxed_in": "r²SCAN", "starting_structure": "a calculated one from the Materials Project"}, "ground_state": {"method": "r²SCAN", "program": "dft", "energy_above_hull_meV_per_atom": 0, "magnetic_order": "none"}, "notes_on_the_results": {"notes": ["The conductivity isn't settled, since the fitted force constants give imaginary phonons, among them one of 19i cm⁻¹ at q = (2/3, 0, 0) (in the Brillouin zone of C2/m), moving the atoms mostly along b, with 52% of its kinetic energy on Ba and 42% on O (38% on O2), so the crystal may be unstable at 0 K in this method, though the error from the fit or the k-points can be as large in a soft mode.", "With the imaginary modes simply left out, phono3py gives 1.1 W/(m K) at 300 K, as a mean over directions, with principal values from 0.97 to 1.2. That is by relaxation times and tunnelling, and without four-phonon scattering. It may be far off, and counts as no value. In our test in DFT, five real crystals with modes of up to 110i cm⁻¹ came out at 0.3 to 1.9 times their measured conductivities.", "Its harmonic spectrum, by frozen waves, leaves it unsettled whether any mode is imaginary. The lowest came out at 10i cm⁻¹ at q = (2/3, 0, 0)."]}, "run_times": {"this_property": ["Drawing of randomly displaced supercells: 2 s on 4 vCPUs (AMD EPYC).", "r²SCAN single point, 120 runs: from 8 s (30 atoms, 4 k-points) to 29 s (40 atoms, 2×2×2 k-mesh) on 4 vCPUs (AMD EPYC), summing to 33 min.", "r²SCAN single point, 26 runs (50 atoms): from 8 s to 14 s (both of those: 2×2×2 k-mesh) on 16 vCPUs (AMD EPYC), summing to 4.7 min.", "r²SCAN DFPT permittivity and Born charges with their ground state (10 atoms, 60 k-points, further k-points of its own for the field's response): 12 s on 16 vCPUs (AMD EPYC).", "phono3py, harmonic phonons, after a fit of force constants to given forces (10 atoms, 990 q-points): 56 s on 16 vCPUs (AMD EPYC).", "phono3py, phonon Boltzmann transport by relaxation times with three-phonon scattering, after a fit of force constants to given forces (10 atoms, 990 q-points): 2.9 min on 16 vCPUs (Intel Xeon).", "Together these used 4.5 vCPU-hours."]}}